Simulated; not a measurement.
{"formula": "CaY3Pd12", "space_group": "P4/mmm", "property": "Bader charges", "method": {"name": "r²SCAN, with Bader's analysis of the density", "program": "our DFT code", "known_error": "In our tests on over 100 crystals, our DFT code's and VASP's mean charges of an element differed by 0.01 e in the median, and by about 0.3 e at most, in perchlorates, where our DFT code's match a calculation with all the electrons."}, "notes": ["Sites are numbered by element in the order of the structure's list, and are given only where an element's atoms differ by 0.05 e or more.", "A Bader charge is not an oxidation state: in a salt it's usually smaller, and in an alloy it also counts how the atoms share the space.", "Our own script averages the atoms' charges, and gives any maximum of the density on a bond between two like atoms of a non-metal or metalloid to those atoms.", "Electrons between the atoms, as in an electride, count as an atom's unless the density has a maximum there."], "values": {"mean_charges_e": {"Ca": 1.33, "Y": 1.74, "Pd": -0.55}, "charges_of_unlike_sites_e": {"Pd1": -0.49, "Pd2": -0.57, "Pd3": -0.56, "Pd4": -0.52, "Pd5": -0.57}, "mean_basin_volumes_Å3": {"Ca": 11.5, "Y": 13.1, "Pd": 18.6}}, "structure": {"cell": {"a": 4.096, "c": 16.373}, "sites": [["Ca", "1a", 0, 0, 0], ["Y", "1b", 0, 0, 0.5], ["Y", "2g", 0, 0, 0.2494], ["Pd", "1c", 0.5, 0.5, 0], ["Pd", "1d", 0.5, 0.5, 0.5], ["Pd", "2h", 0.5, 0.5, 0.2505], ["Pd", "4i", 0, 0.5, 0.1264], ["Pd", "4i", 0, 0.5, 0.3753]], "relaxed_in": "r²SCAN", "starting_structure": "a calculated one from the Alexandria database"}, "ground_state": {"method": "r²SCAN", "program": "our DFT code", "energy_above_hull_meV_per_atom": 13, "magnetic_order": "none"}, "run_times": {"this_property": ["Our DFT code, r²SCAN single point with Bader charges (16 atoms, 768 k-points): 43 s on 16 vCPUs (Intel Xeon)."]}}